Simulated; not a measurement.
{"formula": "Ti4Ni2O", "space_group": "Fd-3m", "property": "dilute substitutional solute", "of": {"solute": "Sn"}, "method": {"name": "r²SCAN supercell, relaxed in a fixed cell and corrected for its strain", "program": "dft", "known_error": "In pure non-magnetic metals, plain r²SCAN missed 22 measured heats of solution by 0.13 eV on average and up to 0.5, 32 changes of volume by 0.6 Å³ and up to 3.8, with transition metals' the worst, and 18 bindings with a vacancy by 0.07 eV and up to 0.2, and all three heats at saturation were 0.3 to 0.7 eV too high; no compound was checked; no magnet was checked in this functional."}, "notes": ["One atom of Sn took the place of one of Ni or Ti or O in a ferromagnetic supercell of 112 atoms that repeats every 11.3 Å, and the atoms were relaxed in the fixed cell. Each of four unlike sites was calculated.", "An element's sites are numbered in the order in which the structure lists them.", "The remaining notes are on the crystal's structure and ground state.", "r²SCAN can give a metal moments that are too large, or that the real one lacks, and can choose the wrong order."], "caution": "Some of these results are doubtful; see the notes after them.", "structure": {"origin_choice": 2, "cell": {"a": 11.285}, "sites": [["Ti", "16c", 0, 0, 0], ["Ti", "48f", 0.4416, 0.125, 0.125], ["Ni", "32e", 0.207, 0.207, 0.207], ["O", "16d", 0.5, 0.5, 0.5]], "relaxed_in": "r²SCAN", "starting_structure": "a measured one from the Crystallography Open Database"}, "values": {"replaces": "Ni", "heat_of_solution_from_its_element_eV": -0.17, "chemical_potential_of_the_replaced_atom_for_that_heat_from_its_element_eV": -0.94, "heat_of_solution_at_saturation_eV": 0.73, "change_of_volume_Å3_per_solute_atom": 9.6}, "ground_state": {"method": "r²SCAN", "program": "dft", "energy_above_hull_meV_per_atom": 0, "magnetic_order": "ferromagnetic"}, "notes_on_the_results": {"notes": ["Those differ slightly, which adds to the error of any difference between the runs, and can by itself fail a check.", "Its heat of solution on Ni is −0.17 eV, counted from grey Sn (space group Fd-3m), so dissolving it gives off heat. That is for the growth of the host that favours the solute most, with a chemical potential, counted from the element at 0 K, of −0.94 eV for Ni, in equilibrium with solid Ti₃O from the Materials Project and solid Ti₆O from the Materials Project. The heat would be 0.02 eV on Ti1, 1.02 eV on Ti2 and 4.97 eV on O, in the growth that favours each. So those differences needn't be site preferences. The Sn prefers the site of Ni to that of Ti1 by 0.65 eV where the host is grown poorest in Ni, the site of Ti1 to that of Ni by 0.31 eV where it is poorest in Ti, and the site of Ni to that of Ti1 by 0.58 eV where it is poorest in O. At saturation the heat on Ni is 0.73 eV, with chemical potentials, counted from the elements at 0 K, of −0.71 eV for Sn and −0.76 eV for Ni, in equilibrium with solid Ti₂O (structure by analogy), solid TiNiSn from the Materials Project and solid Ti₆Sn₂O (structure by analogy). That heat depends on how stable solid Ti₂O and solid Ti₆Sn₂O really are, for which only a predicted structure was used. The higher the heat at saturation, the less dissolves. r²SCAN puts grey tin about 0.1 eV too low beside the metal, which raises a heat that is counted from it.", "With the Sn on Ni, relaxing moves the nearest atoms: 6 Ti by 0.17 Å outwards on average; 3 Ni by 0.06 Å outwards. The Sn ends 0.04 Å off the site, and as nearest neighbours has 9 Ti at 2.66 to 2.95 Å and 3 Ni at 2.71 Å. By the cell's stress and the host's bulk modulus, each atom of Sn would swell the crystal by 9.6 Å³, or 75% of a mean atom's volume. For the fixed cell's strain, 0.02 eV has been taken off its energy there. For a large misfit, larger cells changed the heats by up to 0.2 eV in our three tests, and may change them by more. The Sn has next to no moment. It changes the crystal's net moment by −3.15 μB.", "On Ti1 the Sn would change the volume by +1.3 Å³, and has 6 Ni at 2.53 Å and 6 Ti at 2.97 Å. On Ti2 it would change the volume by +5.3 Å³, and has 2 O at 2.48 Å, 4 Ni at 2.64 to 2.73 Å and 2 Ti at 2.80 Å.", "With the Sn on O, a check fails. That bears only on a much dearer site's figure.", "No site between the atoms was calculated. Each cell was relaxed again after the Sn had been pushed 0.3 Å off its place, so that no symmetry could hold it. That relaxation gained 1.11 eV for the lone Sn on O, but a later run or check failed there, so the results above leave that out. A lower form may still have been missed. Zero-point motion and the entropy of vibrations are left out."]}, "run_times": {"this_property": ["Choice of a supercell, 2 runs: 1 to 2 s each on 16 vCPUs (Intel Xeon).", "r²SCAN single point (28 atoms, 500 k-points, spin-polarised): 31 s on 16 vCPUs (AMD EPYC).", "r²SCAN single point, 6 runs (spin-polarised): from 29 s (28 atoms, 500 k-points) to 15 min (112 atoms, 5×5×5 k-mesh) on 16 vCPUs (AMD EPYC), summing to 41 min.", "r²SCAN single point (112 atoms, 5×5×5 k-mesh, spin-polarised): 12 min on 32 vCPUs (AMD EPYC).", "r²SCAN relaxation in a fixed cell, 8 runs (112 atoms, 3×3×3 k-mesh, spin-polarised): from 2.1 min (4 steps) to 8.1 min (6 steps) on 16 vCPUs (AMD EPYC), summing to 38 min.", "r²SCAN relaxation in a fixed cell, 4 runs (112 atoms, 3×3×3 k-mesh, spin-polarised): from 7.1 h (4 steps) to 18 h (10 steps) on 16 vCPUs, summing to 40 h.", "r²SCAN relaxation in a fixed cell, unfinished (112 atoms, 3×3×3 k-mesh, spin-polarised): 10 h on 16 vCPUs (Intel Xeon).", "Together these used 830 vCPU-hours.", "Its runs, timed or not, include those on the perfect crystal, but not any shared ones behind its elements' energies and its competing phases."]}}